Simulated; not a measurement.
{"property": "adsorption energy beyond DFT", "adsorbate": "AlMe2Cl", "adsorbate_name": "chlorodimethylaluminium", "adsorbate_formula": "C2H6AlCl", "surface": "α-quartz SiO₂(10-10) with 7.6 vicinal silanols per nm²", "series": ["Adsorption of the methylaluminium chlorides on α-quartz SiO₂(10-10) with 7.6 vicinal silanols per nm², changing the number of Cl", "Adsorption of compounds of Al on α-quartz SiO₂(10-10) with 7.6 vicinal silanols per nm², changing the ligands", "Adsorption of AlMe2Cl on hydroxylated SiO₂, changing its form and face"], "definition": "The energy of the slab with one adsorbate, less those of the relaxed clean slab and the free adsorbate, so that a negative one means binding. It has no zero-point, thermal or spin–orbit term.", "slab": "The slab was cut from the bulk crystal, with six planes of Si. Its lowest layers are held at the bulk's places, and their cut bonds are capped with OH. Its top was annealed with the learned potential PET-MAD-S 1.6, and r²SCAN+rVV10 then chose among several forms. Its cell has 30 Si, 70 O and 20 H, and one adsorbate on one side, which is 0.76 per nm².", "structures": "A value beyond DFT is from single points on r²SCAN+rVV10's lattice and structures, and not at its own minimum. The structure with the adsorbate is the lowest found in which it stays whole, from poses that learned potentials proposed. Its Al is bonded to 1 O of the surface. It accepts 1 hydrogen bond.", "methods": {"RPA": "Exact exchange and the RPA's correlation on PBEsol's orbitals, with PAW, cutoffs of 570 eV for the orbitals and 200 eV for the response, and the DFT code's own corrections for that cutoff and for the mesh. It takes the whole slab, without spin, in a cell 24 Å high, with the Γ point, and the free adsorbate in a box. rSE adds renormalised single excitations.", "CCSD(T)-corrected": "The slab's value in RPA+rSE, plus CCSD(T)'s less RPA+rSE's on the slab's atoms that lie round the adsorbate, which are cut alike from the clean slab. With H on their 14 cut bonds they make a cluster of 5 separate pieces, H8O6Si3, H8O4Si3 and 3 × H2O. CCSD(T) is MP2, extrapolated from triple- and quadruple-zeta sets with half of the counterpoise correction, plus its difference from MP2 in the smaller set, with frozen cores, frozen natural orbitals and a tolerance of 1 meV. The sets are correlation-consistent, with diffuse functions on Cl and O. The cluster's RPA is extrapolated like its MP2, and its functionals take the larger set.", "the functionals": "Plane-wave PAW DFT, with a dipole correction and Gaussian smearing of 0.01 eV, extrapolated to none. r²SCAN+rVV10 relaxed the slabs at a cutoff of 570 eV with the Γ point. rev-vdW-DF2, RPBE-D3, HSE06-D3 and ωB97M-V are self-consistent single points on those structures, at 510 eV (570 for ωB97M-V). D3 is the dftd3 library's, with zero damping for RPBE and Becke–Johnson damping for HSE06. The free adsorbate is in a box, at Γ, relaxed from a conformer that the learned potential OrbMol chose. The DFT code's cutoffs are the middle of a smooth edge, and its single points have its search for lower electronic states. The slab's runs have no spin, and that with the adsorbate was tested for a magnetic state."}, "known_errors": {"beyond DFT": "This sort of face and adsorbate is unchecked against measurements. Against 14 measured energies of small molecules on hydroxylated silica, CCSD(T)-corrected erred by 0.43 eV (79%) on average, nearly all by binding too strongly, which missed our marks; r²SCAN+rVV10 erred by 0.51 eV (95%) in the same cases. All but one set a powder against the best site of one patch of glass, which is a hollow or a strained Si. In tests of convergence alone, a finer mesh or a higher response cutoff moved the RPA by 0.01 eV (1%) on average. A larger cluster moved the corrected value by 0.01 eV (1%). It also keeps the difference between RPA+rSE in plane waves and in Gaussians, which was 0.02 eV (2%) on average and 0.09 eV at most.", "the functionals": "Against 14 measured energies of small molecules on hydroxylated silica, r²SCAN+rVV10 failed our check. It missed them by 0.51 eV on average (95% of their mean), mostly binding too strongly, and changes between like cases by 0.30 eV (326%). The other methods' errors in the energies were 83% in rev-vdW-DF2, 78% in RPBE-D3, 101% in HSE06-D3 and 93% in ωB97M-V. All but one of those cases set a powder against the best site of a small patch of glass, which has deep hollows and strained Si. They leave out additions across a Si–O bond, by a rule made after the first results. On quartz, the one crystal, r²SCAN+rVV10's error was 5%. None of those adsorbates had Al or Cl. In 76 adsorptions of molecules on silicon and, less often, its oxide and nitride, mostly weak ones, the mean differences from our values corrected to CCSD(T) were 8% (0.05 eV) for r²SCAN+rVV10, 10% for rev-vdW-DF2, 12% for ωB97M-V, 15% for RPBE-D3 and 17% for HSE06-D3. In 70 random cases, two searches that were at least as thorough as this one differed by over 0.05 eV in five (by up to 1.2 eV, or about 50%), and in a sixth only one of them found a minimum with the molecule whole. So a lower structure is missed in a few per cent or more. In 25 cases, 1.3 to 2 times the area moved the energy by 0.02 eV on average (1%), and 0.19 at most. In 27 cases on nine crystalline faces, a slab half as thick again moved it by 0.01 eV on average (1%) and 0.08 at most, but on rutile TiO₂(110) the thickness moved it by up to 0.3 eV (12%)."}, "notes": ["The energies count from a single molecule, but its vapour can be largely dimers or larger clusters, from which it would bind less strongly."], "adsorption_energy_eV": {"CCSD(T)-corrected": -1.32, "RPA+rSE": -1.3, "RPA": -1.18, "r²SCAN+rVV10": -1.43, "rev-vdW-DF2": -1.23, "RPBE-D3": -1.12, "HSE06-D3": -1.45, "ωB97M-V": -1.38}, "agreement": "All the methods agree on the sign.", "by_how_much_each_binds_more_than_that_CCSD(T)_value_percent": {"RPA+rSE": -2, "RPA": -11, "r²SCAN+rVV10": 8, "rev-vdW-DF2": -7, "RPBE-D3": -15, "HSE06-D3": 10, "ωB97M-V": 5}, "parts_of_RPA+rSE_eV": {"without_correlation": -0.39, "RPA_correlation": -0.79, "single_excitations": -0.12}, "the_cluster": {"adsorption_energy_on_it_alone_eV": {"r²SCAN+rVV10": -1.16, "ωB97M-V": -1.08, "Hartree–Fock": -0.44, "MP2": -1.07, "RPA": -0.93, "RPA+rSE": -1.03, "CCSD(T)": -1.05}, "the_slab's_CCSD(T)_value_with_r²SCAN+rVV10_in_place_of_RPA+rSE_eV": -1.33, "whole_counterpoise_correction_of_extrapolated_MP2_eV": 0.02, "largest_T1_diagnostic": 0.012, "structure": {"about": "In Å, with z along the outward normal. The cluster's last 14 H are its caps.", "adsorbate": ["Al 0.00 0.00 0.00", "C -1.41 1.14 0.71", "H -2.37 0.97 0.22", "H -1.17 2.20 0.61", "H -1.57 0.96 1.78", "C -0.05 -1.96 0.09", "H -0.80 -2.36 -0.61", "H -0.34 -2.32 1.08", "H 0.93 -2.39 -0.14", "Cl 1.99 0.83 0.42"], "cluster": ["O 0.65 0.41 -4.39", "O -1.34 -1.23 -3.61", "O 1.28 3.53 -3.47", "Si 3.99 1.41 -3.35", "Si -2.92 -0.93 -3.41", "Si -0.30 3.79 -3.37", "Si 1.37 -3.28 -3.33", "Si 0.08 -0.56 -3.24", "Si 2.74 4.18 -3.16", "O 3.76 2.95 -2.93", "O 1.12 -1.74 -2.91", "O 3.45 0.39 -2.21", "O -3.47 -1.87 -2.19", "O -0.88 2.76 -2.21", "O 0.81 -4.26 -2.14", "H 2.98 0.69 -1.40", "H -4.39 -1.77 -1.89", "H -1.78 2.87 -1.87", "H 0.30 -3.85 -1.43", "O 4.57 -2.00 -1.82", "O -3.97 2.69 -1.83", "O -2.56 -4.39 -1.80", "O -0.07 0.37 -1.88", "H 4.15 -1.11 -1.84", "H -4.39 3.58 -1.81", "H -2.93 -3.49 -1.84", "H -0.39 1.33 -2.03", "H 1.38 0.47 -5.01", "H 3.29 1.10 -4.63", "H 5.46 1.23 -3.53", "H -3.63 -1.23 -4.68", "H -3.04 0.50 -3.04", "H -0.97 3.48 -4.66", "H -0.52 5.19 -2.95", "H 0.68 -3.61 -4.60", "H 2.83 -3.47 -3.48", "H 3.17 5.00 -4.32", "H 2.85 4.99 -1.92", "H 4.48 -2.52 -2.63", "H -4.04 2.19 -2.64", "H -2.52 -4.90 -2.62"]}}, "run_times": ["r²SCAN+rVV10 and ωB97M-V on capped clusters or the free adsorbate, in a quadruple-zeta basis, in the DFT code (51 atoms): 12 s on one H100.", "r²SCAN+rVV10 and ωB97M-V on capped clusters or the free adsorbate, in a quadruple-zeta basis, in the DFT code (10 atoms): 6 s on 16 vCPUs (AMD EPYC).", "MP2 on capped clusters or the adsorbate, in triple- and quadruple-zeta bases, in the DFT code (51 atoms): 208 s on one H100.", "MP2 on capped clusters or the adsorbate, in triple- and quadruple-zeta bases, in the DFT code (10 atoms): 7 s on 16 vCPUs (AMD EPYC).", "the RPA on PBEsol's orbitals, for capped clusters or the adsorbate, in triple- and quadruple-zeta bases, in the DFT code (51 atoms): 204 s on one H100.", "the RPA on PBEsol's orbitals, for capped clusters or the adsorbate, in triple- and quadruple-zeta bases, in the DFT code (10 atoms): 7 s on 16 vCPUs (AMD EPYC).", "CCSD(T) on capped clusters or the free adsorbate, in a triple-zeta basis, in the DFT code (51 atoms): 49 s on one H100.", "CCSD(T) on capped clusters or the free adsorbate, in a triple-zeta basis, in the DFT code (10 atoms): 6 s on 16 vCPUs (AMD EPYC).", "the RPA on PBEsol's orbitals, in the DFT code (130 atoms): 65 s on one H100.", "the RPA on PBEsol's orbitals, in the DFT code (120 atoms): 54 s on one H200.", "the RPA on PBEsol's orbitals, for the free adsorbate, in the DFT code (10 atoms): 28 s on one H100."]}